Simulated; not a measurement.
{"material": "amorphous SiO₂/largely crystalline HfO₂ with an oxide layer of 50% Ga and 50% Tc", "family": "dipole layers between amorphous silica and largely crystalline hafnia", "design": {"dopant": "Ga", "codopant": "Tc", "share": 50}, "added_cations_1e14_per_cm2": {"Ga": 3.63, "Tc": 3.63}, "method": "Learned potentials made this structure. NEP89 quenched the two films, and PET-MAD relaxed them, and then, with every mass set to 25 u, melted the middle of the stack at 5000 K, held it at 3200 K for 4.5 ps, cooled it to 1400 K in 9 ps and then to 100 K, and relaxed it. r²SCAN at 500 eV (PAW, Γ point, dipole correction) then relaxed it for up to 12 steps, towards 0.12 eV/Å. Atoms tagged 0 stayed where the potentials put them, and those tagged 2 moved as one body. The undoped stacks' and crystalline oxides' values were calculated beforehand in the DFT code, with the same PAW files. A threshold shift is the vacuum step of a blank, which is the same stack with a layer of HfO₂, less this stack's. In trials with Tc alone, no chain of bonds joined the silica to the hafnia in 8 of 11 cells. The shift of such a cell is that of two separate faces with the oxide between them, and not of a bonded gate stack.", "check_against_measurements": "This method missed its check: for six elements, differences between mean shifts were 0.32 V off, where 0.25 was allowed and predicting no change gives 0.44. That supports a large change's direction, and not its size. The other quantities are unchecked. No measured shift was compared for Ga. No measured shift was compared for Tc.", "limits": "There is no silicon channel, gate metal or fixed charge, and the layer was put at the interface by hand. The potentials have no explicit long-range electrostatics. PET-MAD's energies favour large dipoles more than r²SCAN's do, so it probably exaggerates differences between layers. The slab's free faces can set its gap. The melt's height is fixed by an assumed volume for each oxide, which the added thickness mostly repeats.", "note": "This is one small glass. Its step scatters from glass to glass by 0.6 to 1.2 V, depending on the layer, so only the mean of many is a prediction. A state's shares are as the DFT code divides it among the atoms, and another division would give other shares.", "zero_of_the_shifts": "The blank only adds HfO₂ to HfO₂, which should shift nothing, yet its vacuum step lies 0.26 ± 0.05 V from that of the stack with no layer, for an unknown cause. So the zero of these shifts is unsure by about that much, and those from the blank were mostly more negative than the measured ones. This layer's mean shift is negative from the blank and positive from the stack with no layer, so the calculation doesn't show which way it moves a threshold.", "threshold_shift_of_all_cells_V": {"mean": -0.066, "standard_error": 0.079, "cells": 108, "mean_from_the_stack_with_no_layer": 0.228}, "r2SCAN": {"vacuum_step_hafnia_less_silica_eV": -1.7, "slab_gap_eV": 1.384, "highest_filled_state_shares": {"O": 0.95, "Si": 0.01, "Hf": 0.02, "Ga": 0.02, "Tc": 0.0}, "lowest_empty_state_shares": {"O": 0.49, "Si": 0.0, "Hf": 0.01, "Ga": 0.01, "Tc": 0.48}, "threshold_shift_V": 0.277, "largest_force_left_eV_per_angstrom": 0.099, "dopants": {"Ga": {"effective_coordination_number": 3.73, "oxygen_bond_angstrom": 1.846, "share_of_its_oxygens_on_Si": 0.5, "share_of_its_oxygens_on_Hf": 0.29}, "Tc": {"effective_coordination_number": 3.95, "oxygen_bond_angstrom": 1.725, "share_of_its_oxygens_on_Si": 0.06, "share_of_its_oxygens_on_Hf": 0.44}}, "Si_O_Si_bridges": 44, "oxygens_on_one_Si": 8, "O_O_bonds": 0}, "structure_from_the_learned_potentials": {"cell_angstrom": [10.5, 10.5, 31.0], "elements": "O O Si O O O O O O Si Si O Si Si Si O O O Si O O O Si O O O Si Si O O Si O O O Si O Si O O Si O O O O O Si O Si O Si Si O O Si Si Si O O O O O Si O O O O Si Si O O O O Hf Hf O Hf O O Hf O Hf O O Hf Hf O Hf O Hf O O O O O O Hf O O O O O Hf O Hf O O Hf Hf O O Hf O O O O O O O O O Hf O O O O Hf O O Hf Hf Hf O O Hf O Hf Hf O O O O O Hf O O O O O Ga O O O O Tc O Ga O O Tc O Tc O Ga O O O O O Ga Tc O O", "tags": "1000010001111101010001000001111010010001110111011001110010010001001010101112121211112221212222111111221111212121222121221211221211112222222211221111111111111111111111111111", "positions_angstrom": [[5.396, 4.494, 10.457], [2.27, 1.735, 8.651], [4.449, 5.534, 6.453], [8.019, 7.15, 5.461], [8.524, 3.012, 6.685], [10.025, 5.392, 10.604], [5.318, 6.712, 5.713], [0.569, 9.319, 8.901], [6.514, 10.289, 7.951], [2.83, 0.725, 9.85], [2.26, 8.058, 12.059], [5.752, 8.675, 9.92], [7.524, 2.019, 11.987], [7.698, 9.701, 12.463], [6.81, 8.898, 8.769], [1.671, 8.957, 19.378], [5.598, 1.404, 6.088], [8.329, 9.024, 9.389], [6.651, 0.181, 6.353], [6.735, 7.722, 7.659], [9.37, 0.597, 8.105], [5.899, 2.23, 12.038], [8.494, 4.187, 7.798], [1.124, 5.967, 8.576], [9.398, 8.479, 7.152], [2.342, 7.92, 7.43], [1.857, 1.486, 7.063], [9.716, 3.766, 10.446], [4.324, 0.974, 10.454], [1.958, 4.215, 13.317], [3.125, 5.431, 13.669], [7.057, 4.287, 8.498], [0.505, 3.121, 11.261], [2.818, 5.676, 6.359], [5.484, 4.293, 8.843], [2.143, 5.091, 10.781], [4.62, 2.615, 6.586], [8.17, 0.663, 5.916], [8.886, 5.684, 7.382], [5.261, 8.311, 11.4], [1.494, 9.163, 12.942], [5.567, 6.771, 11.664], [1.88, 10.378, 6.831], [3.694, 8.637, 11.553], [8.367, 3.067, 11.034], [0.979, 6.054, 10.185], [4.791, 5.529, 8.049], [1.946, 3.77, 11.668], [6.184, 9.172, 12.437], [1.972, 9.331, 8.065], [1.638, 6.504, 7.11], [7.07, 4.884, 12.642], [8.805, 8.467, 12.185], [5.665, 5.189, 11.929], [9.27, 1.555, 6.781], [6.573, 7.714, 6.039], [1.306, 7.499, 10.838], [0.367, 1.914, 6.504], [4.869, 4.063, 5.854], [7.851, 0.49, 11.51], [4.868, 2.918, 8.187], [9.285, 6.987, 6.499], [3.149, 9.836, 9.057], [4.475, 4.854, 13.008], [9.59, 3.572, 8.826], [6.321, 9.27, 5.566], [4.343, 1.751, 11.875], [9.541, 9.507, 8.408], [1.742, 0.646, 11.025], [3.066, 2.214, 6.266], [3.283, 2.949, 11.499], [0.346, 6.641, 6.108], [2.923, 1.962, 20.275], [9.79, 1.906, 20.064], [1.951, 3.543, 19.387], [3.048, 0.698, 24.002], [6.497, 5.19, 21.91], [8.298, 9.79, 23.523], [4.626, 4.482, 21.472], [6.547, 7.385, 25.536], [7.734, 9.252, 18.341], [3.104, 0.511, 18.17], [10.198, 8.536, 21.276], [6.495, 1.384, 19.99], [10.048, 5.946, 24.013], [3.044, 4.572, 25.487], [8.301, 3.281, 25.109], [5.11, 5.609, 19.729], [4.799, 8.533, 25.107], [2.89, 3.254, 21.73], [1.299, 7.062, 23.721], [4.796, 1.816, 23.716], [4.798, 7.064, 23.718], [3.046, 9.822, 25.47], [5.597, 5.068, 17.067], [8.389, 4.521, 21.407], [10.017, 0.54, 21.875], [8.516, 0.282, 19.683], [10.033, 5.806, 21.911], [0.52, 0.107, 17.164], [10.046, 7.384, 25.536], [3.048, 5.945, 24.013], [9.422, 8.162, 18.319], [1.16, 9.945, 21.355], [4.894, 2.636, 20.248], [8.972, 4.873, 17.2], [6.547, 5.948, 24.01], [8.356, 9.665, 21.467], [10.052, 2.131, 25.53], [7.733, 8.253, 20.328], [8.298, 8.536, 25.108], [8.213, 10.018, 13.968], [8.303, 4.54, 23.53], [1.302, 1.816, 23.711], [1.293, 9.787, 23.523], [6.728, 0.443, 21.753], [6.55, 9.828, 25.479], [1.096, 0.918, 19.897], [4.803, 9.788, 23.524], [10.053, 4.574, 25.487], [9.653, 7.058, 19.895], [3.048, 2.128, 25.536], [10.297, 3.342, 21.334], [9.816, 2.927, 18.418], [4.794, 4.538, 23.53], [4.797, 3.281, 25.111], [7.125, 2.696, 18.058], [6.548, 4.574, 25.481], [1.312, 4.71, 21.272], [9.448, 0.296, 15.293], [0.726, 4.356, 17.888], [2.899, 0.471, 21.706], [8.296, 7.064, 23.719], [10.05, 0.696, 24.003], [6.548, 2.134, 25.532], [1.298, 8.531, 25.108], [6.548, 0.699, 24.004], [3.05, 7.382, 25.539], [10.047, 9.826, 25.478], [8.299, 1.815, 23.716], [3.1, 5.759, 21.803], [3.697, 6.898, 17.78], [1.301, 3.28, 25.109], [1.298, 4.536, 23.528], [8.221, 7.116, 14.62], [1.318, 3.405, 16.3], [2.648, 6.791, 12.986], [0.737, 5.772, 19.633], [8.127, 4.02, 13.813], [7.184, 3.793, 15.544], [8.348, 5.586, 19.798], [0.66, 1.326, 14.114], [2.391, 8.728, 16.635], [1.879, 9.847, 17.877], [7.921, 2.72, 20.631], [2.356, 6.776, 16.38], [6.419, 7.582, 17.904], [8.276, 10.209, 16.712], [8.199, 3.376, 16.894], [8.084, 2.207, 13.485], [5.282, 6.294, 18.144], [6.087, 10.403, 18.83], [1.884, 0.468, 12.858], [9.203, 2.2, 16.049], [3.66, 0.987, 13.125], [0.007, 6.672, 13.378], [3.268, 5.747, 15.231], [0.871, 6.135, 16.989], [0.666, 3.178, 14.625], [9.471, 7.89, 13.821], [9.811, 4.323, 14.275], [10.311, 8.872, 15.031]]}, "structure_after_r2SCAN": {"cell_angstrom": [10.5, 10.5, 31.0], "elements": "O O Si O O O O O O Si Si O Si Si Si O O O Si O O O Si O O O Si Si O O Si O O O Si O Si O O Si O O O O O Si O Si O Si Si O O Si Si Si O O O O O Si O O O O Si Si O O O O Hf Hf O Hf O O Hf O Hf O O Hf Hf O Hf O Hf O O O O O O Hf O O O O O Hf O Hf O O Hf Hf O O Hf O O O O O O O O O Hf O O O O Hf O O Hf Hf Hf O O Hf O Hf Hf O O O O O Hf O O O O O Ga O O O O Tc O Ga O O Tc O Tc O Ga O O O O O Ga Tc O O", "tags": "1000010001111101010001000001111010010001110111011001110010010001001010101112121211112221212222111111221111212121222121221211221211112222222211221111111111111111111111111111", "positions_angstrom": [[5.388, 4.478, 10.448], [2.27, 1.735, 8.651], [4.449, 5.534, 6.453], [8.019, 7.15, 5.461], [8.524, 3.012, 6.685], [10.032, 5.376, 10.612], [5.318, 6.712, 5.713], [0.569, 9.319, 8.901], [6.514, 10.289, 7.951], [2.846, 0.729, 9.838], [2.189, 8.077, 12.042], [5.699, 8.671, 9.86], [7.557, 1.956, 11.968], [7.564, 9.641, 12.373], [6.81, 8.898, 8.769], [1.724, 9.296, 19.209], [5.598, 1.404, 6.088], [8.324, 9.024, 9.394], [6.651, 0.181, 6.353], [6.735, 7.722, 7.659], [9.37, 0.597, 8.105], [5.948, 2.199, 12.067], [8.494, 4.187, 7.798], [1.124, 5.967, 8.576], [9.398, 8.479, 7.152], [2.342, 7.92, 7.43], [1.857, 1.486, 7.063], [9.766, 3.753, 10.442], [4.341, 0.975, 10.458], [2.048, 4.248, 13.282], [3.172, 5.494, 13.641], [7.057, 4.287, 8.498], [0.591, 3.131, 11.204], [2.818, 5.676, 6.359], [5.484, 4.293, 8.843], [2.175, 5.142, 10.764], [4.62, 2.615, 6.586], [8.17, 0.663, 5.916], [8.886, 5.684, 7.382], [5.166, 8.306, 11.315], [1.517, 9.214, 12.95], [5.563, 6.795, 11.611], [1.88, 10.378, 6.831], [3.605, 8.6, 11.45], [8.45, 3.024, 11.101], [0.964, 6.064, 10.181], [4.791, 5.529, 8.049], [2.012, 3.808, 11.63], [6.024, 9.224, 12.35], [1.972, 9.331, 8.065], [1.638, 6.504, 7.11], [7.099, 4.899, 12.536], [8.628, 8.373, 12.201], [5.677, 5.219, 11.878], [9.27, 1.555, 6.781], [6.573, 7.714, 6.039], [1.203, 7.512, 10.859], [0.367, 1.914, 6.504], [4.869, 4.063, 5.854], [7.852, 0.442, 11.456], [4.868, 2.918, 8.187], [9.285, 6.987, 6.499], [3.149, 9.836, 9.057], [4.518, 4.908, 12.986], [9.59, 3.572, 8.826], [6.321, 9.27, 5.566], [4.371, 1.766, 11.868], [9.541, 9.507, 8.408], [1.761, 0.669, 11.017], [3.066, 2.214, 6.266], [3.351, 2.988, 11.468], [0.346, 6.641, 6.108], [2.892, 2.311, 20.108], [9.772, 2.256, 19.901], [1.951, 3.928, 19.218], [2.986, 1.032, 23.809], [6.444, 5.518, 21.725], [8.236, 10.123, 23.33], [4.576, 4.82, 21.29], [6.485, 7.718, 25.344], [7.749, 9.675, 18.109], [3.135, 0.878, 18.025], [10.162, 8.894, 21.043], [6.461, 1.729, 19.804], [9.986, 6.279, 23.82], [2.982, 4.905, 25.294], [8.24, 3.614, 24.917], [5.126, 6.036, 19.597], [4.738, 8.866, 24.914], [2.834, 3.597, 21.559], [1.238, 7.395, 23.528], [4.735, 2.15, 23.523], [4.737, 7.397, 23.526], [2.984, 10.156, 25.277], [5.758, 5.348, 17.001], [8.334, 4.865, 21.212], [9.971, 0.882, 21.681], [8.494, 0.638, 19.486], [9.961, 6.16, 21.707], [0.57, 0.401, 17.086], [9.985, 7.717, 25.343], [2.986, 6.278, 23.82], [9.387, 8.514, 18.097], [1.127, 10.286, 21.171], [4.865, 2.99, 20.075], [9.074, 5.205, 16.986], [6.485, 6.282, 23.817], [8.316, 10.016, 21.273], [9.99, 2.465, 25.337], [7.705, 8.616, 20.118], [8.236, 8.869, 24.915], [7.993, 9.975, 13.892], [8.241, 4.874, 23.337], [1.24, 2.149, 23.518], [1.232, 10.121, 23.33], [6.681, 0.782, 21.55], [6.488, 10.161, 25.286], [1.077, 1.271, 19.729], [4.742, 10.122, 23.331], [9.991, 4.907, 25.294], [9.553, 7.414, 19.686], [2.986, 2.462, 25.344], [10.261, 3.698, 21.149], [9.832, 3.288, 18.246], [4.732, 4.871, 23.338], [4.736, 3.614, 24.918], [7.198, 3.024, 17.898], [6.487, 4.908, 25.288], [1.26, 5.073, 21.08], [9.229, 0.682, 14.905], [0.765, 4.736, 17.71], [2.862, 0.817, 21.529], [8.235, 7.398, 23.526], [9.988, 1.03, 23.81], [6.486, 2.468, 25.34], [1.236, 8.865, 24.915], [6.486, 1.032, 23.812], [2.989, 7.715, 25.346], [9.986, 10.159, 25.285], [8.238, 2.149, 23.524], [3.052, 6.105, 21.598], [3.832, 7.222, 17.554], [1.239, 3.614, 24.916], [1.236, 4.87, 23.335], [8.178, 7.296, 14.855], [1.351, 3.703, 16.161], [2.602, 6.819, 12.965], [0.641, 6.112, 19.43], [8.186, 4.052, 13.662], [7.31, 4.029, 15.378], [8.251, 5.923, 19.593], [0.649, 1.452, 14.011], [2.487, 9.072, 16.451], [1.953, 10.174, 17.709], [7.898, 3.056, 20.442], [2.483, 7.097, 16.176], [6.504, 7.921, 17.716], [8.246, 10.694, 16.5], [8.323, 3.67, 16.766], [8.139, 2.109, 13.506], [5.394, 6.625, 17.996], [6.066, 10.752, 18.633], [1.899, 0.509, 12.842], [9.352, 2.532, 15.9], [3.668, 1.037, 13.126], [-0.033, 6.912, 13.57], [3.372, 5.892, 15.18], [0.986, 6.501, 16.805], [0.736, 3.312, 14.518], [9.333, 8.072, 13.925], [9.902, 4.352, 13.879], [10.177, 9.273, 14.919]]}, "run_times": ["melt and quench of 2 cells with the learned potential PET-MAD, 64 runs (172 atoms): 3,094 to 6,171 s each on 4 vCPUs (AMD EPYC, Intel Xeon).", "r²SCAN relaxation, 128 runs (172 atoms): 133 to 1,219 s each on 16 vCPUs (AMD EPYC, Intel Xeon).", "HSE06 single point, 4 runs (172 atoms): 680 to 1,584 s each on 16 vCPUs (AMD EPYC, Intel Xeon)."]}